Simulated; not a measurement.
{"formula": "Ho2Co2Al", "space_group": "Immm", "property": "magnetic ground state among collinear orders", "method": {"name": "r²SCAN", "program": "our DFT code", "known_error": "On metals of V to Ni other than oxides and halides in our tests, it told rightly whether a magnet has a net moment or is an antiferromagnet in 82 of 96, made strong magnets' net moments 14% too large on average, and gave moments to 13 of 22 that have no magnetic order. Its competing phases and elements may have used one too. Put on one zero, their energies agreed within 0.13 meV per atom in nine of ten, but about one magnetic run in fifty ended in another state."}, "notes": ["The moments are spins alone, and a site's is that within a sphere whose radius is about 0.4 of its atom's shortest bond.", "Ho is calculated as trivalent, with its 4f electrons held in the core, so their moment and levels are left out. Its PAW file is pslibrary's, regenerated with an added f projector that was set by agreement with VASP.", "r²SCAN puts the magnetic metals Cr, Fe and Co too low in energy beside many of their compounds, so one that has been made can seem unstable, most of all where that element is among its competing phases.", "r²SCAN can give a metal moments that are too large, or that the real one lacks, and can choose the wrong order."], "caution": "Some of these results are doubtful; see the notes after them.", "values": {"magnetic_order_without_4f_moments": "antiferromagnetic", "kind_of_order_is_decided_in_this_method": true, "net_moment_without_4f_moments_μB_per_formula_unit": 0.0, "site_moments_without_4f_moments_μB": {"Co": [1.12, -1.12]}, "list_of_orders": [{"order": "the ground state's order (spins opposed in all of the Co–Co pairs at 3.03 Å, all at 4.11 Å and half at 4.63 Å)", "energy_meV_per_magnetic_atom": -14.1}, {"order": "spins opposed in all of the Co–Co pairs at 3.03 Å, none at 4.11 Å and half at 4.63 Å", "energy_meV_per_magnetic_atom": -6.6}, {"order": "spins opposed in none of the Co–Co pairs at 3.03 Å, none at 4.11 Å and all at 4.63 Å", "energy_meV_per_magnetic_atom": -6.0}, {"order": "parallel spins (0.9 μB on Co)", "energy_meV_per_magnetic_atom": 0}]}, "structure": {"cell": {"a": 4.099, "b": 5.309, "c": 8.389}, "sites": [["Ho", "4i", 0, 0, 0.2947], ["Co", "4g", 0, 0.2864, 0], ["Al", "2b", 0, 0.5, 0.5]], "relaxed_in": "r²SCAN", "starting_structure": "a calculated one from the Open Quantum Materials Database"}, "ground_state": {"method": "r²SCAN", "program": "our DFT code", "energy_above_hull_meV_per_atom": 4}, "notes_on_the_results": {"notes": ["By their coarse meshes of k-points, the list's energies can be several meV off.", "Spins are parallel out to 2.27 Å, and opposed in all of the Co–Co pairs at 3.04 Å and in all at 4.10 Å. The spins form (110) layers 1.4 to 1.9 Å apart, two up and two down.", "This is the lowest state found from 11 collinear starts. The list's distances and energies, per Co, are from rougher runs with fewer k-points, on the structure relaxed from parallel spins. With the two compared states relaxed and with the full k-points, this state lies 16.2 meV per Co below parallel spins. The list leaves out further states, from +15.7 up.", "In its magnetic order, a distortion strains the crystal by up to 0.2% and shifts atoms by up to 0.01 Å, which is averaged out in the structure that is given."]}}